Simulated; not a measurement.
{"material": "amorphous SiO₂/largely crystalline HfO₂ with an oxide layer of 50% Ba and 50% V", "family": "dipole layers between amorphous silica and largely crystalline hafnia", "design": {"dopant": "Ba", "codopant": "V", "share": 50}, "added_cations_1e14_per_cm2": {"Ba": 3.63, "V": 3.63}, "method": "Learned potentials made this structure. NEP89 quenched the two films, and PET-MAD relaxed them, and then, with every mass set to 25 u, melted the middle of the stack at 5000 K, held it at 3200 K for 4.5 ps, cooled it to 1400 K in 9 ps and then to 100 K, and relaxed it. r²SCAN at 500 eV (PAW, Γ point, dipole correction) then relaxed it for up to 12 steps, towards 0.12 eV/Å. Atoms tagged 0 stayed where the potentials put them, and those tagged 2 moved as one body. The undoped stacks' and crystalline oxides' values were calculated beforehand in the DFT code, with the same PAW files. A threshold shift is the vacuum step of a blank, which is the same stack with a layer of HfO₂, less this stack's.", "check_against_measurements": "This method missed its check: for six elements, differences between mean shifts were 0.32 V off, where 0.25 was allowed and predicting no change gives 0.44. That supports a large change's direction, and not its size. The other quantities are unchecked. No measured shift was compared for Ba. No measured shift was compared for V.", "limits": "There is no silicon channel, gate metal or fixed charge, and the layer was put at the interface by hand. The potentials have no explicit long-range electrostatics. PET-MAD's energies favour large dipoles more than r²SCAN's do, so it probably exaggerates differences between layers. The slab's free faces can set its gap. The melt's height is fixed by an assumed volume for each oxide, which the added thickness mostly repeats.", "note": "This is one small glass. Its step scatters from glass to glass by 0.6 to 1.2 V, depending on the layer, so only the mean of many is a prediction. A state's shares are as the DFT code divides it among the atoms, and another division would give other shares.", "zero_of_the_shifts": "The blank only adds HfO₂ to HfO₂, which should shift nothing, yet its vacuum step lies 0.26 ± 0.05 V from that of the stack with no layer, for an unknown cause. So the zero of these shifts is unsure by about that much, and those from the blank were mostly more negative than the measured ones.", "threshold_shift_of_all_cells_V": {"mean": -0.621, "standard_error": 0.083, "cells": 127, "mean_from_the_stack_with_no_layer": -0.362}, "r2SCAN": {"vacuum_step_hafnia_less_silica_eV": -0.771, "slab_gap_eV": 2.679, "highest_filled_state_shares": {"Si": 0.0, "O": 0.94, "Hf": 0.04, "V": 0.02, "Ba": 0.0}, "lowest_empty_state_shares": {"Si": 0.02, "O": 0.26, "Hf": 0.01, "V": 0.7, "Ba": 0.0}, "threshold_shift_V": -0.39, "largest_force_left_eV_per_angstrom": 0.077, "dopants": {"Ba": {"effective_coordination_number": 6.33, "oxygen_bond_angstrom": 2.771, "share_of_its_oxygens_on_Si": 0.15, "share_of_its_oxygens_on_Hf": 0.6}, "V": {"effective_coordination_number": 3.87, "oxygen_bond_angstrom": 1.717, "share_of_its_oxygens_on_Si": 0.12, "share_of_its_oxygens_on_Hf": 0.59}}, "Si_O_Si_bridges": 46, "oxygens_on_one_Si": 4, "O_O_bonds": 0}, "structure_from_the_learned_potentials": {"cell_angstrom": [10.5, 10.5, 30.0], "elements": "Si Si O O Si O Si O Si Si O O O O O O Si O O Si O O Si O O O O O Si O O O O Si O O Si Si O O Si O Si Si O O Si Si O O O O O O Si O O O O O O O Si O O Si O Si Si O O Si O O O O O O Hf O Hf O O O Hf O O O O O O O Hf O O Hf O O O Hf O Hf Hf Hf Hf O Hf O Hf Hf O Hf O O O O O Hf O O Hf Hf O O Hf Hf O O O O O O O O O Hf Hf O O O Hf O Hf Hf O V O Ba Ba Ba O O O O O V O O O O O V O V O Ba", "tags": "0101000011100001110111100100111111100110000111000101011000111001111011102221111221112111112212221111212212212112212121122121211112111222112111121111111111111111111111", "positions_angstrom": [[4.026, 0.804, 6.064], [9.054, 4.056, 10.77], [7.85, 9.579, 5.218], [7.854, 6.696, 9.66], [6.425, 9.243, 5.975], [7.815, 1.216, 8.431], [9.622, 6.257, 5.893], [5.628, 2.714, 8.711], [5.051, 7.837, 10.813], [2.717, 2.645, 10.689], [0.908, 3.881, 13.996], [0.784, 2.546, 5.373], [5.471, 4.987, 5.424], [0.204, 5.222, 5.192], [9.85, 6.064, 7.512], [5.471, 7.717, 9.244], [6.911, 2.09, 9.49], [1.759, 9.806, 9.264], [6.724, 6.075, 7.485], [6.424, 6.458, 8.962], [1.543, 3.404, 11.431], [3.771, 3.761, 10.234], [0.574, 3.016, 12.706], [9.876, 7.841, 5.546], [8.093, 5.905, 5.383], [3.558, 7.26, 10.873], [2.8, 4.302, 5.312], [1.184, 4.244, 7.385], [7.785, 6.704, 11.272], [6.268, 1.236, 10.714], [1.666, 5.944, 9.322], [2.243, 1.854, 9.375], [9.642, 3.106, 11.943], [4.765, 4.039, 8.988], [5.69, 5.18, 9.618], [3.598, 0.368, 7.597], [8.024, 10.09, 8.341], [2.03, 6.607, 10.828], [5.262, 9.378, 11.233], [4.524, 2.376, 5.908], [1.084, 0.961, 5.676], [5.212, 10.276, 5.591], [9.383, 9.387, 5.787], [8.761, 9.411, 11.259], [8.473, 5.311, 11.688], [5.548, 0.384, 13.262], [1.238, 4.073, 5.774], [2.177, 0.593, 8.386], [4.113, 4.438, 7.565], [8.077, 1.138, 18.584], [6.049, 7.687, 5.577], [1.861, 5.875, 12.217], [2.629, 0.649, 5.195], [8.097, 9.42, 9.786], [6.203, 0.066, 11.821], [6.734, 9.429, 7.577], [9.28, 9.691, 7.393], [1.032, 0.646, 7.264], [10.048, 4.517, 9.573], [3.33, 1.698, 11.889], [0.938, 7.829, 10.782], [10.432, 10.447, 5.094], [4.257, 4.004, 6.007], [7.748, 10.219, 12.203], [7.825, 3.268, 10.081], [1.15, 9.397, 10.694], [10.214, 10.059, 11.082], [0.467, 5.274, 8.405], [2.32, 0.674, 12.724], [8.753, 7.883, 11.856], [2.191, 9.872, 11.81], [6.55, 6.152, 5.89], [5.447, 9.799, 24.094], [7.912, 8.38, 22.751], [2.897, 9.923, 24.207], [8.704, 6.674, 16.353], [7.18, 9.846, 16.875], [0.129, 1.264, 22.107], [7.777, 1.144, 16.437], [10.42, 9.95, 24.25], [9.748, 1.376, 23.897], [6.213, 6.98, 11.675], [0.145, 8.341, 22.225], [0.712, 5.977, 16.785], [9.515, 4.713, 23.764], [5.928, 1.954, 17.403], [4.608, 8.253, 14.074], [2.989, 4.783, 18.494], [5.491, 2.729, 19.986], [0.892, 6.363, 20.679], [3.008, 6.58, 24.135], [7.936, 4.528, 22.58], [4.1, 1.348, 20.533], [0.512, 3.039, 24.044], [8.381, 6.406, 24.225], [6.668, 9.984, 22.524], [0.462, 9.076, 14.775], [9.721, 0.969, 15.844], [5.794, 4.909, 18.78], [1.779, 6.303, 18.863], [5.476, 1.324, 22.288], [1.607, 10.27, 18.699], [4.152, 8.262, 23.645], [1.841, 3.035, 22.518], [6.798, 9.834, 18.875], [2.664, 8.289, 22.231], [1.553, 9.986, 22.601], [3.417, 1.045, 18.62], [4.203, 1.076, 23.898], [9.492, 1.165, 20.07], [7.711, 8.158, 19.1], [9.574, 8.055, 23.802], [0.321, 6.466, 24.106], [3.582, 6.539, 20.239], [2.742, 4.827, 22.29], [8.598, 4.523, 14.416], [5.729, 1.766, 24.906], [4.252, 4.586, 20.037], [1.965, 0.407, 16.627], [8.599, 2.986, 24.606], [6.878, 6.354, 22.707], [9.554, 4.932, 20.357], [7.987, 0.896, 23.176], [0.134, 4.433, 22.099], [4.271, 4.963, 23.799], [4.017, 8.5, 20.122], [0.086, 9.824, 20.086], [0.515, 1.539, 18.928], [8.574, 6.533, 21.196], [3.428, 3.04, 23.968], [2.716, 10.124, 20.561], [5.329, 5.066, 22.036], [4.805, 10.212, 15.916], [5.5, 6.792, 24.081], [2.682, 1.171, 22.376], [1.635, 6.49, 22.536], [7.038, 3.35, 18.722], [5.346, 8.175, 21.952], [5.96, 4.319, 24.586], [2.958, 3.006, 20.686], [4.097, 1.413, 16.772], [5.141, 8.648, 18.537], [9.216, 8.307, 20.363], [6.789, 2.833, 23.666], [2.971, 0.159, 14.09], [7.39, 3.788, 15.224], [7.131, 2.126, 14.756], [3.646, 4.444, 13.772], [6.189, 6.876, 17.001], [10.41, 6.439, 14.033], [5.988, 4.742, 15.212], [0.288, 4.725, 18.836], [5.473, 10.214, 20.483], [0.079, 9.444, 17.443], [3.383, 2.859, 15.772], [0.436, 10.183, 15.991], [10.107, 7.292, 18.767], [8.066, 3.307, 16.857], [2.379, 8.304, 18.716], [8.109, 10.118, 20.734], [8.35, 5.193, 18.606], [9.638, 6.103, 17.601], [8.614, 3.09, 20.235], [4.536, 9.854, 14.293], [0.932, 1.434, 13.018], [0.948, 3.178, 16.749]]}, "structure_after_r2SCAN": {"cell_angstrom": [10.5, 10.5, 30.0], "elements": "Si Si O O Si O Si O Si Si O O O O O O Si O O Si O O Si O O O O O Si O O O O Si O O Si Si O O Si O Si Si O O Si Si O O O O O O Si O O O O O O O Si O O Si O Si Si O O Si O O O O O O Hf O Hf O O O Hf O O O O O O O Hf O O Hf O O O Hf O Hf Hf Hf Hf O Hf O Hf Hf O Hf O O O O O Hf O O Hf Hf O O Hf Hf O O O O O O O O O Hf Hf O O O Hf O Hf Hf O V O Ba Ba Ba O O O O O V O O O O O V O V O Ba", "tags": "0101000011100001110111100100111111100110000111000101011000111001111011102221111221112111112212221111212212212112212121122121211112111222112111121111111111111111111111", "positions_angstrom": [[4.026, 0.804, 6.064], [9.035, 4.091, 10.761], [7.85, 9.579, 5.218], [7.823, 6.745, 9.65], [6.425, 9.243, 5.975], [7.815, 1.216, 8.431], [9.622, 6.257, 5.893], [5.628, 2.714, 8.711], [5.024, 7.905, 10.783], [2.673, 2.651, 10.641], [0.869, 4.059, 13.964], [0.784, 2.546, 5.373], [5.471, 4.987, 5.424], [0.204, 5.222, 5.192], [9.85, 6.064, 7.512], [5.448, 7.753, 9.219], [6.918, 2.102, 9.482], [1.807, 9.865, 9.35], [6.724, 6.075, 7.485], [6.399, 6.484, 8.953], [1.576, 3.469, 11.444], [3.77, 3.745, 10.224], [0.573, 3.138, 12.713], [9.876, 7.841, 5.546], [8.093, 5.905, 5.383], [3.52, 7.357, 10.827], [2.8, 4.302, 5.312], [1.184, 4.244, 7.385], [7.75, 6.737, 11.262], [6.274, 1.264, 10.71], [1.678, 5.961, 9.289], [2.182, 1.928, 9.288], [9.648, 3.162, 11.927], [4.765, 4.038, 8.989], [5.66, 5.209, 9.615], [3.598, 0.368, 7.597], [8.024, 10.09, 8.341], [2.006, 6.668, 10.776], [5.222, 9.434, 11.256], [4.524, 2.376, 5.908], [1.084, 0.961, 5.676], [5.212, 10.276, 5.591], [9.383, 9.387, 5.787], [8.717, 9.436, 11.257], [8.398, 5.326, 11.648], [5.542, 0.53, 13.264], [1.238, 4.073, 5.774], [2.177, 0.593, 8.386], [4.113, 4.438, 7.565], [7.926, 1.624, 18.522], [6.049, 7.687, 5.577], [1.849, 5.986, 12.188], [2.629, 0.649, 5.195], [8.051, 9.43, 9.789], [6.174, 0.121, 11.838], [6.734, 9.429, 7.577], [9.28, 9.691, 7.393], [1.032, 0.646, 7.264], [10.054, 4.547, 9.582], [3.245, 1.59, 11.748], [0.874, 7.852, 10.694], [10.432, 10.447, 5.094], [4.257, 4.004, 6.007], [7.708, 10.227, 12.215], [7.831, 3.286, 10.049], [1.098, 9.419, 10.723], [10.159, 10.102, 11.051], [0.467, 5.274, 8.405], [2.244, 0.706, 12.722], [8.73, 7.907, 11.851], [2.026, 9.812, 11.964], [6.55, 6.152, 5.89], [5.206, 10.289, 24.032], [7.672, 8.87, 22.69], [2.656, 10.413, 24.145], [8.616, 7.11, 16.239], [7.094, 10.303, 16.828], [-0.112, 1.764, 22.046], [7.672, 1.599, 16.385], [10.179, 10.441, 24.188], [9.508, 1.866, 23.835], [6.175, 7.039, 11.65], [-0.088, 8.81, 22.165], [0.631, 6.512, 16.752], [9.275, 5.204, 23.702], [5.794, 2.4, 17.335], [4.667, 8.47, 14.347], [2.8, 5.237, 18.422], [5.331, 3.186, 19.902], [0.718, 6.816, 20.591], [2.768, 7.07, 24.073], [7.696, 5.018, 22.518], [3.913, 1.842, 20.481], [0.271, 3.529, 23.982], [8.141, 6.896, 24.163], [6.428, 10.474, 22.462], [0.334, 9.476, 14.758], [9.6, 1.421, 15.76], [5.627, 5.37, 18.695], [1.618, 6.794, 18.771], [5.236, 1.814, 22.226], [1.443, 10.758, 18.65], [3.911, 8.753, 23.584], [1.601, 3.525, 22.456], [6.639, 10.324, 18.822], [2.424, 8.78, 22.169], [1.312, 10.476, 22.539], [3.248, 1.543, 18.563], [3.963, 1.566, 23.836], [9.322, 1.659, 20.019], [7.545, 8.649, 19.041], [9.333, 8.545, 23.74], [0.081, 6.956, 24.044], [3.43, 7.018, 20.14], [2.501, 5.318, 22.229], [8.6, 4.928, 14.367], [5.488, 2.257, 24.844], [4.084, 5.065, 19.943], [1.833, 0.856, 16.559], [8.358, 3.476, 24.544], [6.637, 6.845, 22.646], [9.373, 5.453, 20.276], [7.747, 1.386, 23.114], [-0.096, 4.938, 22.04], [4.03, 5.454, 23.738], [3.849, 8.983, 20.048], [-0.059, 10.314, 20.063], [0.353, 2.023, 18.879], [8.388, 7.03, 21.138], [3.187, 3.53, 23.907], [2.565, 10.615, 20.498], [5.098, 5.538, 21.975], [4.742, 10.624, 15.961], [5.259, 7.282, 24.02], [2.441, 1.662, 22.315], [1.394, 6.98, 22.475], [6.871, 3.811, 18.654], [5.107, 8.65, 21.897], [5.719, 4.809, 24.524], [2.799, 3.499, 20.647], [3.967, 1.844, 16.736], [4.981, 9.147, 18.469], [9.041, 8.811, 20.311], [6.548, 3.323, 23.604], [2.959, 0.298, 14.089], [7.341, 4.24, 15.155], [7.033, 2.585, 14.693], [3.641, 4.677, 13.67], [6.096, 7.367, 16.919], [10.445, 6.779, 14.057], [5.957, 5.21, 15.108], [0.072, 5.231, 18.714], [5.312, 10.684, 20.452], [-0.087, 9.94, 17.406], [3.286, 3.288, 15.728], [0.303, 10.629, 15.934], [9.935, 7.788, 18.719], [7.944, 3.769, 16.807], [2.212, 8.798, 18.656], [7.943, 10.612, 20.671], [8.172, 5.736, 18.52], [9.5, 6.595, 17.545], [8.464, 3.592, 20.151], [4.542, 10.088, 14.394], [0.918, 1.554, 13.045], [0.833, 3.633, 16.709]]}, "run_times": ["melt and quench of 2 cells with the learned potential PET-MAD, 64 runs (166 atoms): 2,913 to 5,235 s each on 4 vCPUs (AMD EPYC, Intel Xeon).", "r²SCAN relaxation, 128 runs (166 atoms): 122 to 1,188 s each on 16 vCPUs (AMD EPYC, Intel Xeon).", "HSE06 single point, 4 runs (166 atoms): 581 to 1,053 s each on 16 vCPUs (AMD EPYC)."]}